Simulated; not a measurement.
{"formula": "RbLi2Be2H7", "space_group": "Pnma", "property": "relaxed structure and formation energy", "method": {"name": "r²SCAN", "program": "dft", "known_error": "On compounds other than oxides and halides in our tests, it missed measured formation enthalpies by 0.06 eV per atom and volumes by 1.6% on average. Its competing phases and elements may have used any of our builds. Put on one zero, their energies agreed within 0.13 meV per atom in nine of ten, but about one magnetic run in fifty ended in another state."}, "notes": ["The hull is built from a list of measured and predicted phases of these elements, in the same method. Most of those were relaxed by a learned potential and then loosely by DFT, which in a few left the potential's cell as it was.", "The formation energy leaves out zero-point energy, which matters with so much hydrogen.", "A label such as H1 counts that element's sites, in the structure's order.", "The formation energy is relative to bcc Rb, bcc Li, hcp Be and H₂ molecules.", "The gap in r²SCAN is typically 20 to 30% too narrow, by our tests."], "structure": {"cell": {"a": 9.5, "b": 12.078, "c": 4.676}, "sites": [["Rb", "4c", 0.1291, 0.25, 0.2245], ["Li", "8d", 0.1309, 0.5093, 0.6893], ["Be", "8d", 0.1201, 0.6336, 0.2429], ["H", "4c", 0.3535, 0.25, 0.8186], ["H", "8d", 0.006, 0.1018, 0.6147], ["H", "8d", 0.1169, 0.6217, 0.9427], ["H", "8d", 0.2326, 0.5754, 0.3816]], "relaxed_in": "r²SCAN", "before_relaxation": {"source": "a guess, made by putting other elements into another crystal's structure, and relaxing or resizing it with learned potentials", "space_group": "Pc", "cell": {"a": 11.901, "b": 4.721, "c": 9.585, "beta": 90.09}, "sites": [["Rb", "2a", 0, 0.0293, 0], ["Rb", "2a", 0.4999, 0.4677, 0.2646], ["Li", "2a", 0.2409, 0.0578, 0.7626], ["Li", "2a", 0.2577, 0.4435, 0.5037], ["Li", "2a", 0.7402, 0.4413, 0.5064], ["Li", "2a", 0.7589, 0.0612, 0.7623], ["Be", "2a", 0.1155, 0.4938, 0.2509], ["Be", "2a", 0.3822, 0.0031, 0.0148], ["Be", "2a", 0.6157, 0.0049, 0.0149], ["Be", "2a", 0.882, 0.4973, 0.2519], ["H", "2a", 0.1262, 0.1959, 0.2455], ["H", "2a", 0.1432, 0.3655, 0.6243], ["H", "2a", 0.1783, 0.3716, 0.8602], ["H", "2a", 0.3193, 0.1317, 0.4055], ["H", "2a", 0.3545, 0.1392, 0.6414], ["H", "2a", 0.3705, 0.3014, 0.0207], ["H", "2a", 0.4989, 0.0665, 0.4796], ["H", "2a", 0.6269, 0.3034, 0.0211], ["H", "2a", 0.643, 0.138, 0.6417], ["H", "2a", 0.6786, 0.1293, 0.4054], ["H", "2a", 0.8208, 0.3748, 0.8647], ["H", "2a", 0.8518, 0.3483, 0.6299], ["H", "2a", 0.8697, 0.1999, 0.2399], ["H", "2a", 0.9991, 0.4321, 0.7849]]}}, "values": {"formation_energy_eV_per_atom": -0.345, "energy_above_hull_meV_per_atom": 0, "cohesive_energy_eV_per_atom": 2.67, "band_gap_eV": 4.73, "gap_is_direct": false, "least_direct_gap_eV": 5.12, "density_g_per_cm3": 1.54, "volume_Å3_per_atom": 11.18, "magnetic_order": "none", "dimensions_of_bonding": 3, "is_polar": false, "nearest_neighbours_Å": {"Be–H": 1.41, "Li–H": 1.81, "Rb–H": 2.81}, "neighbours": {"Rb": "9 H at 2.81 to 3.04 Å", "Li": "5 H (4 at 1.81 to 1.91 and 1 at 2.23 Å) [distorted LiH₅ trigonal bipyramid]", "Be": "4 H at 1.41 to 1.47 Å [BeH₄ tetrahedron, angles 103 to 115°]", "H1": "2 Be at 1.47 Å (146° apart) and 1 Rb at 2.85 Å", "H2": "1 Be at 1.42 Å, 2 Li at 1.83 and 2.23 Å and 1 Rb at 2.81 Å", "H3": "1 Be at 1.41 Å, 1 Li at 1.81 Å and 2 Rb at 2.91 and 3.04 Å", "H4": "1 Be at 1.43 Å, 2 Li at 1.88 and 1.91 Å and 1 Rb at 2.96 Å"}, "shortest_distances_of_other_pairs_Å": {"Li–Be": 2.57, "Be–Be": 2.81, "Li–Li": 3.06, "Rb–Be": 3.52, "Rb–Li": 3.7}, "lowest_mixture_of_other_formulas": [{"formula": "Li2BeH4", "space_group": "P2_1/c", "share_of_atoms": 0.583, "formation_energy_eV_per_atom": -0.357, "structure_is_from": "the Materials Project"}, {"formula": "RbBeH3", "space_group": "P2_1/c", "share_of_atoms": 0.417, "formation_energy_eV_per_atom": -0.318, "structure_is_by_analogy": true}], "energy_above_that_mixture_meV_per_atom": -4}, "notes_on_the_results": {"notes": ["DFT reaches this structure both by itself and after a learned potential has taken the relaxation's first steps. No distortion of lower symmetry was looked for, except any that an order of spins or orbitals brings, so the crystal may be unstable against one.", "The crystal's relaxation began in space group Pc with 48 atoms in the primitive cell, and ended within 0.03 Å of the higher symmetry of space group Pnma.", "Through its 5 H, Li shares edges with 1 Li and 1 Be, and corners with 2 Li (Li–H–Li 119°) and 3 Be. Through its 4 H, Be shares an edge with 1 Li, and corners with 3 Li and 1 Be (Be–H–Be 146°). That count leaves out Rb.", "No other structure of this formula was found to lie lower.", "No moments survive from a start with parallel spins.", "The band gap is indirect, from Γ to the zone-boundary point k = (0, 0.5, 0.5). The least direct gap lies at the zone-boundary point k = (0, 0.5, 0.5). Here k is in the reciprocal axes of the conventional cell."]}, "run_times": {"relaxation_and_ground_state": ["The learned potential PET-MAD, first guess at the structure, which DFT may not use (48 atoms): 25 s on 4 vCPUs (Intel Xeon).", "r²SCAN single point, 2 runs (48 atoms, 16 k-points, spin-polarised): 14 to 16 s each on 16 vCPUs (Intel Xeon).", "r²SCAN relaxation, 3 runs (48 atoms): from 9 s (12 k-points, 4 steps) to 12 s (72 k-points, 2 steps) on 16 vCPUs (AMD EPYC), summing to 31 s.", "r²SCAN single point with band energies, 4 runs (48 atoms, 16 k-points): from 15 s (bands at 24 k-points) to 39 s (bands at 54 k-points) on 16 vCPUs (Intel Xeon), summing to 93 s.", "Together these used 43 vCPU-minutes."]}}